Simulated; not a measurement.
{"formula": "SrCaTe2", "space_group": "R-3m", "property": "surface energy and band edges", "of": {"face": "(1 0 -1 7)", "termination": "half a plane of Sr, with Te at 0.70 Å beneath it as cut"}, "method": {"name": "r²SCAN+rVV10 on a slab, with HSE06 for the band edges that are marked so", "program": "dft", "known_error": "In our tests on ten faces, ionisation energies were on average 0.4 eV off in HSE06 and 0.8 in r²SCAN, and up to 1.1 and 1.7 too low (MgO), and seven faces' affinities 0.3 and 0.4 eV off on average, and up to 0.9 and 1.2; the surface energy is untested."}, "notes": ["The cut leaves half of one plane on each side, and a face that ends in a whole plane can have very different values.", "The cut breaks 9.1 Sr–Te (3.31 Å) and 3.6 Ca–Te (3.20 Å) bonds per nm², for the two new faces together.", "The slab is bare and stoichiometric. A learned potential (PET-OMat) chose its cut and starting positions, from which r²SCAN+rVV10 relaxed it, with its middle held. A reconstruction may have been missed.", "The remaining notes are on the crystal's structure and ground state.", "The gap in r²SCAN+rVV10 is typically 20 to 30% too narrow, by our tests.", "With spin–orbit coupling a gap in r²SCAN+rVV10 is usually too narrow, so it needn't be nearer the real one than the gap without."], "structure": {"cell": {"a": 4.599, "c": 22.555}, "sites": [["Sr", "3a", 0, 0, 0], ["Ca", "3b", 0, 0, 0.5], ["Te", "6c", 0, 0, 0.2458]], "relaxed_in": "r²SCAN+rVV10", "starting_structure": "a calculated one from the Alexandria database", "slab": {"atoms": 64, "thickness_A": 20.0, "surface_cell": {"a": 9.2, "b": 12.17, "gamma": 100.9}}}, "values": {"surface_energy_J_per_m2": 0.67, "ionisation_energy_eV": 4.32, "electron_affinity_eV": 2.36, "ionisation_energy_hse06_eV": 4.51, "electron_affinity_hse06_eV": 2.17, "gap_at_face_eV": 1.96, "tensile_surface_stress_averaged_over_directions_N_per_m": 0.2, "outer_atoms_move_out_from_slab_middle_A": {"Sr": -0.19}}, "ground_state": {"method": "r²SCAN+rVV10", "program": "dft", "energy_above_hull_meV_per_atom": 6, "magnetic_order": "none"}, "notes_on_the_results": {"notes": ["The values leave out spin–orbit coupling, which takes the crystal's gap from 1.96 to 1.69 eV, and can move both band edges.", "Another cut of this face gives 0.65 J/m²."]}, "run_times": {"this_property": ["The learned potential PET-OMat, first guess at the structure, which DFT may not use (4 atoms): 7 s on 4 vCPUs (AMD EPYC).", "The learned potential PET-OMat, screening and relaxations of candidate slabs, 3 runs (at most 128 atoms): from 35 s (1 face) to 88 s (13 faces) on 16 vCPUs, summing to 2.7 min.", "r²SCAN+rVV10 relaxation in a fixed cell, 8 runs (cell with vacuum): from 26 s (20 atoms, 8 k-points, 5 steps) to 1.7 min (64 atoms, 4 k-points, 5 steps) on 16 vCPUs, summing to 8.1 min.", "r²SCAN+rVV10 single point, 10 runs (cell with vacuum): from 15 s (20 atoms, 15 k-points) to 68 s (64 atoms, 6 k-points) on 16 vCPUs (Intel Xeon), summing to 6.8 min.", "r²SCAN+rVV10 single point, 5 runs: from 10 s (4 atoms, 120 k-points) to 42 s (32 atoms, 2 k-points, cell with vacuum) on 4 vCPUs (AMD EPYC), summing to 1.8 min.", "r²SCAN+rVV10 single point with band energies, 4 runs (cell with vacuum): from 58 s (28 atoms, 15 k-points, bands at 18 k-points) to 4.0 min (64 atoms, 6 k-points, bands at 14 k-points) on 16 vCPUs (Intel Xeon), summing to 11 min.", "r²SCAN+rVV10 single point with band energies, 2 runs (4 atoms, bands at 1 k-point): 7 s (64 k-points) and 8 s (49 k-points) on 4 vCPUs (AMD EPYC).", "HSE06 single point, 5 runs: from 7 s (4 atoms, 64 k-points) to 2.1 min (48 atoms, 2 k-points, cell with vacuum) on 16 vCPUs (Intel Xeon), summing to 6.2 min.", "Together these used 9.5 vCPU-hours.", "These runs were for 4 cuts of its faces together."]}}